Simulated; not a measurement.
{"formula": "Zn(H2PO4)2·2H2O", "space_group": "P2_1/c", "property": "lattice thermal conductivity", "of": {"temperature_K": 300}, "method": {"name": "the phonons' Boltzmann equation with three-phonon, four-phonon and isotope scattering, and wave-like tunnelling between branches, on forces from r²SCAN+rVV10", "program": "The DFT code, phono3py 4.13 and FourPhonon 1.3, with our own scripts for the force constants", "known_error": "In our tests near 300 K, some in PBEsol, crystals that were too anharmonic for this method or had imaginary modes came out at 0.3 to 4 times the measured value."}, "notes": ["The crystal is taken as perfectly ordered, and any mixing of its elements on one kind of site, as in a solid solution, would usually lower the conductivity, and greatly if their masses differ widely.", "An element's sites are numbered in the order in which the structure lists them.", "Wavevectors q are in the reciprocal axes of the conventional cell.", "The remaining notes are on the crystal's structure and ground state.", "The gap in r²SCAN+rVV10 is typically 20 to 30% too narrow, by our tests."], "caution": "Some of these results are doubtful; see the notes after them.", "structure": {"cell": {"a": 5.217, "b": 9.894, "c": 8.601, "beta": 124.42}, "sites": [["Zn", "2a", 0, 0, 0], ["H", "4e", 0.1207, 0.222, 0.5105], ["H", "4e", 0.4063, 0.576, 0.3351], ["H", "4e", 0.4186, 0.0481, 0.7295], ["H", "4e", 0.4605, 0.6103, 0.0996], ["P", "4e", 0.0978, 0.7157, 0.838], ["O", "4e", 0.0159, 0.1678, 0.8581], ["O", "4e", 0.1348, 0.6323, 0.3631], ["O", "4e", 0.1405, 0.1668, 0.6161], ["O", "4e", 0.4145, 0.6426, 0.9764], ["O", "4e", 0.4685, 0.0363, 0.2083]], "relaxed_in": "r²SCAN+rVV10", "starting_structure": "a calculated one from the Materials Project"}, "values": {"conductivity_W_per_m_K": null}, "ground_state": {"method": "r²SCAN+rVV10", "program": "dft", "energy_above_hull_meV_per_atom": 0, "magnetic_order": "none"}, "notes_on_the_results": {"notes": ["The conductivity isn't settled, since the calculation gives its phonons a mean width of 8.5% of their frequencies, which is too wide for the method, whose limit is 8%. That width may be the method's error, since the crystal has stiff bonds, with phonons up to 3403 cm⁻¹, and where such bonds swing, as in a molecular ion, this method can overstate four-phonon scattering. Without four-phonon scattering, whose calculated rates are unsure once they are so high, the mean width would be 2.9%. The fitted force constants give no imaginary phonon.", "Much of the heat would pass by tunnelling between modes, which this method overestimates in a crystal of weakly bound layers, chains or molecules. The solution itself came to 1.52 W/(m K), as a mean over directions. That and the figures below may be far off, and count as no values. In our tests, crystals that were too anharmonic mostly came out at 0.4 to 0.9 times their measured conductivities, but CuI at 4 times. The force constants were fitted to the forces in 70 randomly displaced supercells, with Born charges found by perturbation theory with r²SCAN.", "By direction, the solution came to 1.37 W/(m K) along a, 1.55 along b and 1.93 along c, and its principal values are 1.09, 1.55 and 1.93. The lowest lies 1° from the normal to b and c. The lowest isn't settled, since much of it is tunnelling between modes, which this method overestimates across weakly bound layers or chains.", "The heat capacity is 2.34 MJ/(m³ K). In displacements as large as classical thermal motion's, the cubic forces are 16% of the harmonic ones. The strongest bonds set that figure, which says little of a loosely held atom. Over all the modes, most of which carry little heat, the phonons' widths are on average 8.5% of their frequencies, and would be 2.9% without four-phonon scattering. Four-phonon collisions make 35% of the scattering of those that carry the heat.", "Half of the heat is carried by phonons below 56 cm⁻¹, and nine tenths below 269, in a spectrum that reaches 3403 and whose widest gap runs from 1680 to 2791. Half is carried by free paths of over 8.9 nm, in modes that hold 0.67% of the heat capacity. Half is carried by phonons that are faster than 2.7 km/s, and half by those that live longer than 2.7 ps. These medians follow whichever modes still carry the heat, so more scattering can raise them.", "By frequency, in steps of 50 cm⁻¹ from zero, the shares of the heat are 37, 37, 6, 4, 5, 3, 3 and 1%, with 4% above 400. By branch, counted from the lowest at each wavevector, the first 6 carry 23, 29, 11, 5, 2 and 2%, and the other 120 together 27%.", "These are the 8 modes with the largest shares of the heat on this mesh of 105 wavevectors, each with its number of equivalent wavevectors, its frequency, speed and lifetime, and their joint share: branch 2 at q = (1/7, 1/3, −1/5), ×4, 51 cm⁻¹, 3.2 km/s, 5.8 ps, 5.1%; branch 3 at q = (1/7, 0, −1/5), ×2, 57 cm⁻¹, 5.5 km/s, 3.8 ps, 4.9%; branch 2 at q = (1/7, 0, −1/5), ×2, 30 cm⁻¹, 3.0 km/s, 11 ps, 4.1%; branch 2 at q = (0, 1/3, 0), ×2, 42 cm⁻¹, 3.4 km/s, 5.8 ps, 3.9%; branch 4 at q = (0, 1/3, 0), ×2, 68 cm⁻¹, 4.8 km/s, 2.8 ps, 3.8%; branch 1 at q = (0, 0, 1/5), ×2, 24 cm⁻¹, 2.7 km/s, 12 ps, 3.4%; branch 1 at q = (1/7, 0, 0), ×2, 33 cm⁻¹, 3.0 km/s, 8.5 ps, 3.2%; branch 2 at q = (1/7, 0, 0), ×2, 36 cm⁻¹, 2.9 km/s, 7.7 ps, 2.8%. The modes nearest Γ also stand for the longer waves that the mesh misses, so their shares, and those of the lowest frequencies, depend on the mesh. The four-phonon rates are sampled at random, so the lifetime and share of a mode that is scattered mostly that way can be far off.", "It would be 47% higher without four-phonon scattering, the same with one isotope of each element, and the same by relaxation times. Tunnelling between modes gives 44% of it, or 0.67 W/(m K), which is left out of the shares of the heat above. Our own correction for the longest sound waves, which phono3py's mesh samples poorly, gives 12% of the conductivity. In grains of 100 nm, whose walls scatter every phonon, it is 1.43 W/(m K), or 94% as much. That includes 0.68 W/(m K) of tunnelling, which was calculated again with the walls' scattering added to the modes' widths. Of the heat in those grains, tunnelling aside, half is carried below 57 cm⁻¹ and nine tenths below 285, and the lowest three branches carry 60%. Tunnelling isn't calculated again for the mean values without four-phonon scattering and with one isotope of each element, but is held at 0.67 W/(m K).", "By the fitted force constants, the lowest optical mode at Γ is 76 cm⁻¹, with 76% of its kinetic energy on O (32% on O3 and 30% on O4) and 22% on P; and the lowest mode of the waves that double the cell, at q = (0, 1/2, 0), is 51 cm⁻¹, moving the atoms mostly along a, with 58% of its kinetic energy on O (16% on O4 and 14% on O3), 21% on P and 19% on Zn. A mode can be low because its atoms are heavy, so these shares needn't show which atom is held most loosely.", "At 300 K its phonons are strongly damped. Heat then also shifts their frequencies, which is left out, and can change the value by a third or more. The widths and the four-phonon share may be too high, and the conductivity too low, since the crystal has stiff bonds, with phonons up to 3403 cm⁻¹, and where such bonds swing, as in a molecular ion, this method can overstate four-phonon scattering. Hydrogen's zero-point motion is large, and its effect on the force constants is left out. In our test, r²SCAN gave LiH 1.5 times its measured conductivity, and NaH 3 times a pressed pellet's.", "A separate calculation of its harmonic spectrum, by frozen waves, found no imaginary mode at its own wavevectors.", "The remaining notes are on the crystal's structure and ground state.", "Learned potentials relaxed some other structures of this formula and put them higher, and DFT didn't calculate them, so one may still be lower."]}, "run_times": {"this_property": ["Drawing of randomly displaced supercells: 6 s on 4 vCPUs (Intel Xeon).", "r²SCAN+rVV10 single point, 74 runs: from 6 s (126 atoms, 3 k-points) to 29 s (210 atoms, 6 k-points) on 16 vCPUs, summing to 18 min.", "r²SCAN DFPT permittivity and Born charges with their ground state (42 atoms, 36 k-points, further k-points of its own for the field's response): 22 s on 16 vCPUs (AMD EPYC).", "phono3py and FourPhonon, phonon Boltzmann transport with three-phonon scattering and randomly sampled four-phonon processes, after a fit of force constants to given forces (42 atoms, 105 three-phonon q-points): 13 min on 16 vCPUs (Intel Xeon).", "Together these used 8.3 vCPU-hours."]}}